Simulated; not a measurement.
{"formula": "RbLiNpTe3", "space_group": "Cmcm", "property": "orbital make-up of the electronic states", "method": {"name": "r²SCAN+rVV10, with Löwdin's projections of the states", "program": "our DFT code", "known_error": "In our tests on 61 crystals, our DFT code and VASP agreed within 0.05 eV on a centre and 1 point on a share nine times in ten, but another choice of orbitals often changes a share by 10 to 60% of itself, and typically moves a centre by 0.1 eV, or by 0.3 for an early metal's d and 0.7 for a metal's p."}, "notes": ["Our DFT code projects the states on free atoms' orbitals, made orthogonal by Löwdin's method, and our own script averages over energy, so counts and shares are approximate.", "A shell's centre is the mean energy of the middle 80% of its filled states, over all its element's atoms, and its marks are the means around their 10% and 90% points. Its count includes its share of the bonds, so a formally empty shell has one too.", "Energies are from the valence-band top, and states are counted down to −12 eV, or −17 for Rb 4p, Np 6d, Te 5s and Te 5p. A shell may have gaps between its marks, so its centre is a mean and needn't be a level. Weight in a distant band can pull a mark far out, and the centre too.", "In reality the 5f states of Np are much changed by spin–orbit coupling and by correlation, which are left out, so their figures are only a rough guide.", "The shares of the highest filled and the lowest empty state are means over any states that are degenerate with them. Those within 0.3 eV can differ, since a flatter band nearby can outweigh that state.", "The rest of the states lies in shells that aren't named, such as most elements' outer s, or in no orbital, as between the atoms. Most metals' empty p shells aren't projected on, so their neighbours' counts and shares take in part of that weight.", "The d shell of Np is wide enough to take in part of the neighbours' states, so its weight in the filled states can be too high.", "These states are calculated without spin–orbit coupling, which would split Rb 4p and Te 5p.", "The remaining notes are on the crystal's structure and ground state.", "A partly filled 5f shell has several states in r²SCAN, and a calculation can end in one that is up to 0.1 eV per atom above the lowest, with another gap and another ranking of the magnetic orders.", "The ground state's moments on neptunium are the spins alone, without the orbital moments that spin–orbit coupling brings. The real moments on neptunium, and their order, may be quite different, or they may vanish.", "With moments on an open 5f shell, the gap in r²SCAN+rVV10 was typically one to two thirds of HSE06's in our tests, both without spin–orbit coupling, which may narrow them.", "With spin–orbit coupling a gap in r²SCAN+rVV10 is usually too narrow, so it needn't be nearer the real one than the gap without.", "r²SCAN+rVV10 can choose the wrong magnetic order, or give one to a crystal that really has none."], "caution": "The crystal's structure or ground state is in some doubt; see the notes after the results.", "structure": {"cell": {"a": 4.514, "b": 15.403, "c": 11.692}, "sites": [["Rb", "4c", 0, 0.2552, 0.25], ["Li", "4c", 0, 0.54, 0.25], ["Np", "4a", 0, 0, 0], ["Te", "4c", 0, 0.9408, 0.25], ["Te", "8f", 0, 0.3699, 0.5483]], "relaxed_in": "r²SCAN+rVV10", "starting_structure": "a calculated one from the Open Quantum Materials Database"}, "values": {"filled_shells": {"Rb 4p": {"electrons_per_atom": 6.0, "centre_eV": -10.62, "lower_mark_eV": -10.8, "upper_mark_eV": -10.2}, "Np 6d": {"electrons_per_atom": 2.4, "centre_eV": null, "lower_mark_eV": null, "upper_mark_eV": -0.9}, "Np 5f": {"electrons_per_atom": 4.0, "centre_eV": -0.78, "lower_mark_eV": -1.4, "upper_mark_eV": -0.2}, "Te 5s": {"electrons_per_atom": 1.7, "centre_eV": -9.71, "lower_mark_eV": -10.4, "upper_mark_eV": -9.0}, "Te 5p": {"electrons_per_atom": 4.6, "centre_eV": -1.29, "lower_mark_eV": -2.5, "upper_mark_eV": -0.3}}, "shares_within_0.3_eV_of_the_valence_band_top_percent": {"Te 5p": 70, "Np 5f": 26, "Np 6d": 2, "the rest": 2}, "shares_within_0.3_eV_of_the_conduction_band_bottom_percent": {"Np 5f": 79, "Te 5p": 16, "Np 6d": 2, "Te 5s": 1, "the rest": 2}, "shares_of_the_highest_filled_state_percent": {"Te 5p": 67, "Np 5f": 31, "the rest": 2}, "shares_of_the_lowest_empty_state_percent": {"Np 5f": 86, "Te 5p": 7, "Np 6d": 5, "Te 5s": 1, "the rest": 1}}, "ground_state": {"method": "r²SCAN+rVV10", "program": "our DFT code", "energy_above_hull_meV_per_atom": 36, "magnetic_order": "antiferromagnetic"}, "notes_on_the_results": {"notes": ["Part of Np 6d lies far down, among the s bands, which pull its lower mark down to −9.7 eV, and can pull its centre too, which comes out at −2.59 eV, so neither is given as a value.", "The highest energy at which Rb 4p holds most of the states is −10.50 eV, with no empty range between that and the next filled states.", "The remaining notes are on the crystal's structure and ground state.", "The ground state's band edges weren't searched for again with spin–orbit coupling, so its gap with that may be too wide."]}, "run_times": {"this_property": ["Our DFT code, r²SCAN+rVV10 single point with density of states (24 atoms, 48 k-points, 280-point k-mesh for the density of states, spin-polarised): 12 min on 16 vCPUs (Intel Xeon)."]}}